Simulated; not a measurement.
{"formula": "Ag2TaNbO6", "space_group": "P4/mmm", "property": "lattice thermal conductivity", "of": {"temperature_K": 300}, "method": {"name": "harmonic phonons by finite displacements in r²SCAN", "program": "Our DFT code for the forces and phonopy 4.13 for the interpolation, with our own scripts for the force constants and sums", "known_error": "In our tests of r²SCAN, 11 of 136 crystals with a measured structure had an imaginary mode, and in 7 crystals whose lowest mode was at 20i to 73i cm⁻¹, VASP's lay within 9 cm⁻¹ of it."}, "notes": ["The values leave out spin–orbit coupling.", "The remaining notes are on the crystal's structure and ground state.", "r²SCAN puts Cu's and Ag's filled d levels too high, so such a compound's gap is typically 0.8 to 1.5 eV too narrow, and can close."], "caution": "Some of these results are doubtful; see the notes after them.", "values": {"conductivity_W_per_m_K": null}, "structure": {"cell": {"a": 3.959, "c": 7.919}, "sites": [["Ag", "2g", 0, 0, 0.2511], ["Ta", "1c", 0.5, 0.5, 0], ["Nb", "1d", 0.5, 0.5, 0.5], ["O", "2e", 0, 0.5, 0.5], ["O", "2f", 0, 0.5, 0], ["O", "2h", 0.5, 0.5, 0.2499]], "relaxed_in": "r²SCAN", "starting_structure": "a calculated one from the Materials Project"}, "ground_state": {"method": "r²SCAN", "program": "our DFT code", "energy_above_hull_meV_per_atom": 31, "magnetic_order": "none"}, "notes_on_the_results": {"notes": ["No conductivity was calculated, since the Boltzmann equation needs every phonon to be real.", "There are imaginary modes at 6 of the 7 wavevectors that were calculated. The lowest calculated mode is 165i cm⁻¹ at Γ. It has 62% of its kinetic energy on O and 38% on Nb, and moves the atoms mostly perpendicular to c. O moves furthest. So the crystal would distort at 0 K, unless zero-point motion prevents it. Heat can make such a structure stable, which harmonic phonons can't show.", "The remaining notes are on the crystal's structure and ground state.", "Another structure of this formula, one from the Materials Project in space group P2_12_12, lies 21 meV per atom below the crystal."]}, "run_times": {"this_property": ["Our DFT code, r²SCAN single point, 13 runs (10 atoms, 256 k-points): 18 to 70 s each on 4 vCPUs (Intel Xeon), summing to 12 min.", "Our DFT code, r²SCAN single point, 30 runs: from 13 s (20 atoms, 128 k-points) to 93 s (40 atoms, 64 k-points) on 16 vCPUs, summing to 19 min.", "Our DFT code, r²SCAN DFPT permittivity and Born charges with their ground state (10 atoms, 128 k-points, further k-points of its own for the field's response): 12 s on 16 vCPUs (AMD EPYC).", "phonopy, phonon spectrum and thermal properties from given force constants (10 atoms): 2 s on 4 vCPUs (AMD EPYC).", "phonopy, phonon density of states from given force constants (10 atoms): 2 s on 4 vCPUs (AMD EPYC).", "Together these used 6.0 vCPU-hours."]}}